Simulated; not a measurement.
{"formula": "Ta3Mo", "space_group": "P2_1/m", "property": "relaxed structure and formation energy", "method": {"name": "r²SCAN", "program": "dft", "known_error": "On alloys and other crystals with few anions or none in our tests, it missed measured formation enthalpies by 0.05 eV per atom and volumes by 1.5% on average. Its competing phases and elements may have used any of our builds. Put on one zero, their energies agreed within 0.13 meV per atom in nine of ten, but about one magnetic run in fifty ended in another state."}, "notes": ["A learned potential took the relaxation's first steps, and DFT finished it. No distortion of lower symmetry was looked for, except any that an order of spins or orbitals brings, so the crystal may be unstable against one.", "The values with spin–orbit coupling rest on a further run, with no atom moved. All the others leave it out.", "The hull is built from a list of measured and predicted phases of these elements, in the same method. Most of those were relaxed by a learned potential and then loosely by DFT, which in a few left the potential's cell as it was.", "In our tests the cohesive energies of 22 transition metals missed by 0.4 eV per atom on average, and a compound carries its elements' errors in proportion.", "The states at the Fermi level are averaged over about 0.1 eV.", "A label such as Ta1 counts that element's sites, in the structure's order.", "The formation energy is relative to bcc Ta and bcc Mo."], "values": {"formation_energy_eV_per_atom": -0.114, "energy_above_hull_meV_per_atom": 10, "cohesive_energy_eV_per_atom": 7.49, "band_gap_eV": 0.0, "states_at_fermi_level_per_eV_per_atom": 0.86, "unenhanced_sommerfeld_coefficient_mJ_per_K2_per_mol_of_atoms": 2.03, "density_g_per_cm3": 15.28, "volume_Å3_per_atom": 17.35, "magnetic_order": "none", "formation_energy_with_spin_orbit_eV_per_atom": -0.12, "band_gap_with_spin_orbit_eV": 0.0, "states_at_fermi_level_with_spin_orbit_per_eV_per_atom": 0.86, "dimensions_of_bonding": 3, "is_polar": false, "nearest_neighbours_Å": {"Ta–Mo": 2.7}, "neighbours": {"Ta1": "4 Mo (1 at 2.70, 2 at 3.30 and 1 at 3.31 Å) and 10 Ta at 2.79 to 3.27 Å", "Ta2": "4 Mo (1 at 2.76, 2 at 2.79 and 1 at 3.36 Å) and 10 Ta at 2.81 to 3.23 Å", "Ta3": "4 Mo (2 at 2.81, 1 at 2.82 and 1 at 2.83 Å) and 10 Ta at 2.87 to 3.27 Å", "Mo": "12 Ta (8 at 2.70 to 2.83 and 4 at 3.30 to 3.36 Å) and 2 Mo at 3.29 Å"}, "lowest_mixture_of_other_formulas": [{"formula": "Ta5Mo2", "space_group": "C2/m", "share_of_atoms": 0.875, "formation_energy_eV_per_atom": -0.141, "structure_is_from": "Alexandria"}, {"formula": "Ta", "space_group": "P-42_1m", "share_of_atoms": 0.125, "formation_energy_eV_per_atom": -0.01, "lies_below_the_elements_reference": true, "structure_is_from": "the Materials Project"}], "energy_above_that_mixture_meV_per_atom": 10}, "structure": {"cell": {"a": 5.412, "b": 4.617, "c": 5.652, "beta": 100.53}, "sites": [["Ta", "2e", 0.1091, 0.25, 0.4262], ["Ta", "2e", 0.141, 0.25, 0.9354], ["Ta", "2e", 0.6205, 0.25, 0.6908], ["Mo", "2e", 0.6265, 0.25, 0.1915]], "relaxed_in": "r²SCAN", "before_relaxation": {"source": "a calculated one from the Alexandria database", "space_group": "P2_1/m", "cell": {"a": 5.437, "b": 4.626, "c": 5.69, "beta": 100.77}, "sites": [["Ta", "2e", 0.1101, 0.25, 0.427], ["Ta", "2e", 0.1404, 0.25, 0.9361], ["Ta", "2e", 0.6206, 0.25, 0.6906], ["Mo", "2e", 0.6268, 0.25, 0.1915]]}}, "notes_on_the_results": {"notes": ["Another structure of this formula, one from Alexandria in space group Immm, lies 3 meV per atom below the crystal, which counts as a tie, and has nearly the same volume.", "No lower state came from starting with parallel or opposed spins."]}, "run_times": {"relaxation_and_ground_state": ["The learned potential PET-MAD, first guess at the structure, which DFT may not use (8 atoms): 17 s on 4 vCPUs (AMD EPYC).", "r²SCAN single point, 19 runs (8 atoms): from 12 s (240 k-points, light settings) to 34 s (240 k-points, spin-polarised, light settings) on 4 vCPUs (AMD EPYC), summing to 7.0 min.", "r²SCAN single point (8 atoms, 648 k-points): 13 s on 16 vCPUs (AMD EPYC).", "r²SCAN relaxation, 2 runs (8 atoms): 12 s (280 k-points, 6 steps) and 18 s (648 k-points, 5 steps) on 16 vCPUs (AMD EPYC).", "r²SCAN single point with band energies (8 atoms, 336 k-points, bands at 456 k-points): 13 s on 16 vCPUs (AMD EPYC).", "r²SCAN single point with density of states (8 atoms, 128 k-points, 1,024-point k-mesh for the density of states): 10 s on 16 vCPUs (AMD EPYC).", "r²SCAN+SOC single point with density of states (8 atoms, 128 k-points, 1,024-point k-mesh for the density of states): 32 s on 16 vCPUs (AMD EPYC).", "Together these used 55 vCPU-minutes."]}}